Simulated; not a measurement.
{"formula": "Sr2HfO4", "space_group": "I4/mmm", "property": "point defect", "of": {"defect": "Cl on O's site", "site": ["O", "4e", 0, 0, 0.1643]}, "method": {"name": "r²SCAN supercell at one k-point, searched from several starting structures in PBEsol, corrected for its size, and set against HSE06's band edges", "program": "VASP 6.6.1, with our DFT code for the band edges and the permittivity, and pydefect 0.10.1 for the correction"}, "notes": ["Charges from +1 to −1 were calculated, in a supercell of 63 atoms whose images lie 10.8 Å apart. There, at one mean-value k-point, away from Γ, VASP relaxed nine defect structures with PBEsol, and then, with r²SCAN, the best at each charge that the defect held. A relaxation stops, often at its first step in the second functional, once it is predicted to gain under 4 meV more in the first or 8 meV in the second, and that gain is counted. One that runs out of steps may have up to 50 meV left. The size correction (after Kumagai and Oba) uses a static permittivity of 16 to 92 by axis. Of two sites it is on the one that is lowest at a charge of +1, by 1.48 eV in PBEsol. Its other charges were started only there, and on another site its levels may differ.", "The remaining notes are on the crystal's structure and ground state.", "The gap in r²SCAN is typically 20 to 30% too narrow, by our tests."], "caution": "Some of these results are doubtful; see the notes after them.", "values": {"host_band_gap_eV": 5.27, "stable_charges": [1, 0], "transition_levels": [{"charges": "+1/0", "above_valence_band_eV": 5.26, "below_conduction_band_eV": 0.0, "kind": "shallow donor"}], "formation_energy_with_fermi_level_at_valence_band_top_eV": {"+1": -2.93, "0": 2.34}, "formation_energy_with_fermi_level_in_mid_gap_eV": -0.29, "growth_for_these_energies": {"favours_the_defect": "most", "chemical_potentials_from_elements_at_0_K_eV": {"Cl": -4.38, "O": -5.95}, "in_equilibrium_with": ["the phases into which the crystal would decompose, in its place", "elemental Sr", "solid SrO from the Materials Project", "solid Sr₄OCl₆ from the Materials Project"]}}, "structure": {"cell": {"a": 4.09, "c": 12.745}, "sites": [["Sr", "4e", 0, 0, 0.3526], ["Hf", "2a", 0, 0, 0], ["O", "4c", 0, 0.5, 0], ["O", "4e", 0, 0, 0.1643]], "relaxed_in": "r²SCAN", "starting_structure": "a calculated one from the Materials Project"}, "ground_state": {"method": "r²SCAN", "program": "our DFT code", "energy_above_hull_meV_per_atom": 25, "magnetic_order": "none"}, "notes_on_the_results": {"notes": ["The perfect crystal gains by a distortion that a defect or a carrier set off in another calculation, so it is probably unstable at 0 K, and these numbers are for the undistorted form.", "Aligned by the mean electrostatic potential, HSE06's valence-band top lies 0.69 eV below r²SCAN's, and its conduction-band bottom 0.33 eV above r²SCAN's, whose gap is 4.25 eV with the supercell's settings. These values leave out spin–orbit coupling, which hardly changes the ground state's gap. Unless it is said below, a deep level stays put while those edges move, so its depth changes by that edge's shift.", "The level (+1/0) is shallow: no deeper state of its electron was found by a search that began in PBEsol, and a hydrogen-like model with a calculated band mass of 0.52 free-electron masses binds it by under 0.01 eV.", "At a charge of +1, it has 1 Hf at 2.58 Å, 5 Sr at 2.62 to 3.04 Å and 4 O at 3.03 to 3.09 Å, where O had 1 Hf at 2.09 Å, 5 Sr at 2.40 to 2.90 Å and 4 O at 2.93 Å.", "These energies put the crystal 25 meV per atom above its competing phases of other formulas, which is within the functional's error, so it is taken as level with them, which narrows the chemical potentials' range or fixes them.", "At a charge of −1 the extra electrons spread widely from each of the search's usual starting structures that settled in PBEsol, whose conduction band lies too low. So three distorted starting structures were relaxed again at a k-point where that band lies 0.14 eV higher. None gave a settled structure with those electrons localised in the gap. A DX centre isn't ruled out.", "Cl₂ and O₂ are taken as no richer than at 1000 K and 1 bar, and all else is at 0 K. With the Fermi level less than 2.93 eV above the valence-band top its energy is below zero, so it would form until it had pushed the Fermi level back. The supercell's shape and volume were held, and the strain around this Cl reaches its images, so the formation energies may be too high or too low.", "Only the nearest neighbours are listed, so longer bonds may be left out. HSE06 often makes so wide a gap too narrow, by a few tenths of an eV or, in the widest, by over 2 eV, so levels may lie further from one edge or both than is given, and one just inside the true gap may be missed. The edges' error also passes into the formation energies of charged states, and of those with a shallow or localised carrier.", "The remaining notes are on the crystal's structure and ground state.", "Another structure of this formula, one from the Materials Project in space group P4_2/ncm, lies 13 meV per atom below the crystal."], "on_the_method": {"known_error": "Twenty donors' levels were 0.15 eV from measured ones on average, but the seven deeper than 0.1 eV were 0.4 off and the worst 1.4; formation energies were 0.5 eV off for Schottky and Frenkel pairs, nearly all in halides, and a like calculation of neutral oxygen vacancies was 0.8 eV off."}}, "run_times": {"this_property": ["Our DFT code, r²SCAN single point (7 atoms, 100 k-points): 8 s on 4 vCPUs (AMD EPYC).", "Our DFT code, HSE06 single point with band energies (7 atoms, 75 k-points, bands at 3 k-points): 24 s on 16 vCPUs (AMD EPYC).", "Our DFT code, r²SCAN single point with band energies (7 atoms, 243 k-points, bands at 4 k-points): 8 s on 4 vCPUs (AMD EPYC).", "Our DFT code, r²SCAN DFPT Γ-point phonons, permittivity and Born charges with their ground state (7 atoms, 100 k-points, further k-points of its own for the field's response): 38 s on 4 vCPUs (AMD EPYC).", "pydefect, finite-size charge corrections, 10 runs: 2 to 3 s each on 4 vCPUs (AMD EPYC), summing to 26 s.", "Its runs, timed or not, include those on the perfect crystal, and any on an element, but not those behind its hull of competing phases."]}}